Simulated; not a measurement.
{"formula": "InGaSe3", "space_group": "P2_1/m", "property": "effective masses", "method": {"name": "r²SCAN+rVV10 without spin–orbit coupling or phonons, as the bare bands' conductivity masses, averaged over each edge's carriers at 300 K", "program": "The DFT code and BoltzTraP2 26.3.1", "known_error": "In our tests against HSE06 with spin–orbit coupling, r²SCAN's mean masses were 8% off for the electrons of 12 semiconductors and 13% off for the holes of nine, which were mostly too light."}, "notes": ["The layers lie in the ab plane.", "A carrier's mass is the harmonic mean over directions.", "The distance to the next band is the least at one k-point, among the states within 0.1 eV of the edge.", "Coordinates of k are in the reciprocal axes of the conventional cell.", "The remaining notes are on the crystal's structure and ground state.", "The gap in r²SCAN+rVV10 is typically 20 to 30% too narrow, by our tests."], "caution": "The crystal's structure or ground state is in some doubt; see the notes after the results.", "structure": {"cell": {"a": 6.523, "b": 3.872, "c": 11.259, "beta": 111.52}, "sites": [["In", "2e", 0.1212, 0.25, 0.1753], ["Ga", "2e", 0.3942, 0.25, 0.7408], ["Se", "2e", 0.0149, 0.25, 0.706], ["Se", "2e", 0.4692, 0.75, 0.6322], ["Se", "2e", 0.7192, 0.25, -0.0564]], "relaxed_in": "r²SCAN+rVV10", "starting_structure": "a calculated one from the Alexandria database"}, "values": {"electron_mass_mₑ": 0.36, "electron_masses_by_direction_mₑ": {"along b": 0.2, "at 10° from the normal to the bc plane": 0.52, "at 10° from c": 0.74}, "electron_mass_within_layers_mₑ": 0.29, "electron_density_of_states_mass_mₑ": 0.64, "effective_density_of_conduction_states_at_300_K_per_cm3": 1.3e+19, "conduction_bottom_at": "near k = (0.32, 0, 0.27)", "distance_to_the_next_conduction_band_eV": 0.92, "hole_mass_mₑ": 0.75, "hole_masses_by_direction_mₑ": {"along b": 0.27, "at 5° from [10−1]": 4.9, "at 27° from [101]": 12}, "hole_mass_within_layers_mₑ": 0.52, "hole_density_of_states_mass_mₑ": 2.6, "effective_density_of_valence_states_at_300_K_per_cm3": 1e+20, "valence_top_at": "near k = (0.25, 0, −0.17)", "distance_to_the_next_valence_band_eV": 0.04}, "ground_state": {"method": "r²SCAN+rVV10", "program": "dft", "energy_above_hull_meV_per_atom": 47, "magnetic_order": "none"}, "notes_on_the_results": {"notes": ["The remaining notes are on the crystal's structure and ground state.", "The crystal's relaxation moved far from the starting structure.", "The crystal lies 47 meV per atom above another structure of this formula, one from the Materials Project in space group P6_1."]}, "run_times": {"this_property": ["r²SCAN+rVV10 single point with band energies, 6 runs (10 atoms, 36 k-points): from 6 s (bands at 59 k-points) to 75 s (bands at 320 k-points) on 16 vCPUs (Intel Xeon), summing to 2.4 min.", "r²SCAN+rVV10 single point with band energies (10 atoms, 36 k-points, bands at 2 k-points): 10 s on 4 vCPUs (Intel Xeon).", "BoltzTraP2, band interpolation and Boltzmann transport (10 atoms, 7 bands, 767 irreducible k-points): 26 s on 4 vCPUs (Intel Xeon).", "Together these used 40 vCPU-minutes."]}}